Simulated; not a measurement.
{"formula": "Na2Sc2PaS6", "space_group": "C2/m", "property": "relaxed structure and formation energy", "method": {"name": "r²SCAN", "program": "dft", "known_error": "On compounds of Pa to Cm in our tests, with or without rVV10, it missed over 50 measured formation enthalpies by 0.07 to 0.08 eV per atom and 147 volumes by 2.2% on average. Its competing phases and elements may have used any of our builds. Put on one zero, their energies agreed within 0.13 meV per atom in nine of ten, but about one magnetic run in fifty ended in another state."}, "notes": ["A learned potential took the relaxation's first steps, and DFT finished it. No distortion of lower symmetry was looked for, except any that an order of spins or orbitals brings, so the crystal may be unstable against one.", "The values with spin–orbit coupling rest on a further run, with no atom moved and the spins started along c. All the others leave it out. With Pa to Cm we haven't tested the coupling's effect on the formation energy against measurement, and it can differ much between functionals and between programs.", "The hull is built from a list of measured and predicted phases of these elements, in the same method. Most of those were relaxed by a learned potential and then loosely by DFT, which in a few left the potential's cell as it was.", "In our tests the cohesive energies of 22 transition metals missed by 0.4 eV per atom on average, and a compound carries its elements' errors in proportion.", "In our tests the cohesive energies of Th to Cm missed by up to 1 eV per atom.", "A label such as S1 counts that element's sites, in the structure's order.", "The formation energy is relative to bcc Na, hcp Sc (ferromagnetic in r²SCAN, unlike the real metal; the moments lower that metal by about 40 meV per Sc atom), tetragonal Pa and orthorhombic S₈.", "Our list of phases has no other structure of this formula, so none was compared.", "Few compounds of Pa have been made, so a missing competing phase is likelier than usual.", "A partly filled 5f shell has several states in r²SCAN, and a calculation can end in one that is up to 0.1 eV per atom above the lowest, with another gap and another ranking of the magnetic orders.", "The moments on protactinium are the spins alone, without the orbital moment, which opposes the spin and is usually as large or larger. The real moments on protactinium, and their order, may be quite different, or they may vanish.", "Protactinium has no stable isotope, so this crystal is radioactive.", "Its two gaps alone don't show whether spin–orbit coupling has inverted the bands.", "With spin–orbit coupling a gap in r²SCAN is usually too narrow, unless the bands are inverted, so it needn't be nearer the real one than the gap without.", "r²SCAN can choose the wrong magnetic order, or give one to a crystal that really has none."], "caution": "Some of these results are doubtful; see the notes after them.", "values": {"formation_energy_eV_per_atom": -1.961, "energy_above_hull_meV_per_atom": 29, "cohesive_energy_eV_per_atom": 5.08, "band_gap_eV": 0.27, "gap_is_direct": false, "least_direct_gap_eV": 0.32, "density_g_per_cm3": 3.62, "volume_Å3_per_atom": 23.29, "magnetic_order": "ferromagnetic", "kind_of_order_is_decided_in_this_method": false, "net_moment_μB_per_formula_unit": 1.0, "formation_energy_with_spin_orbit_eV_per_atom": -1.962, "band_gap_with_spin_orbit_eV": 0.16, "dimensions_of_bonding": 3, "is_polar": false, "nearest_neighbours_Å": {"Sc–S": 2.6, "Pa–S": 2.71, "Na–S": 2.86}, "neighbours": {"Na": "6 S (2 at 2.86, 2 at 2.93 and 2 at 2.94 Å) [NaS₆ octahedron, angles 81 to 99°]", "Sc": "6 S (2 at 2.60, 2 at 2.62 and 2 at 2.63 Å) [ScS₆ octahedron, angles 85 to 93°]", "Pa": "6 S (2 at 2.71 and 4 at 2.72 Å) [PaS₆ octahedron, angles 84 to 96°]", "S1": "2 Sc at 2.62 Å, 1 Pa at 2.71 Å and 2 Na at 2.94 Å", "S2": "2 Sc at 2.60 and 2.63 Å, 1 Pa at 2.72 Å and 2 Na at 2.86 and 2.93 Å"}, "shortest_distances_of_other_pairs_Å": {"Sc–Pa": 3.84, "Sc–Sc": 3.84, "Na–Na": 3.84, "Na–Sc": 4.0}, "lowest_mixture_of_other_formulas": [{"formula": "NaScS2", "space_group": "R-3m", "share_of_atoms": 0.691, "formation_energy_eV_per_atom": -2.018, "structure_is_from": "the Materials Project"}, {"formula": "ScPa8S17", "space_group": "C2/m", "share_of_atoms": 0.236, "formation_energy_eV_per_atom": -1.957, "structure_is_by_analogy": true}, {"formula": "NaPa2S5", "space_group": "P2_1/c", "share_of_atoms": 0.073, "formation_energy_eV_per_atom": -1.835, "structure_is_by_analogy": true}], "energy_above_that_mixture_meV_per_atom": 29}, "structure": {"cell": {"a": 6.64, "b": 11.58, "c": 7.026, "beta": 108.45}, "sites": [["Na", "4g", 0, 0.1663, 0], ["Sc", "4h", 0, 0.3336, 0.5], ["Pa", "2c", 0, 0, 0.5], ["S", "4i", 0.2722, 0, 0.2829], ["S", "8j", 0.242, 0.1742, 0.7161]], "relaxed_in": "r²SCAN", "before_relaxation": {"source": "a calculated one from the Alexandria database", "space_group": "C2/m", "cell": {"a": 6.611, "b": 11.5, "c": 7.116, "beta": 108.24}, "sites": [["Na", "4g", 0, 0.1668, 0], ["Sc", "4h", 0, 0.3334, 0.5], ["Pa", "2c", 0, 0, 0.5], ["S", "4i", 0.2679, 0, 0.2846], ["S", "8j", 0.2405, 0.1715, 0.7152]]}}, "notes_on_the_results": {"notes": ["Through its 6 S, Na shares edges with 3 Na, 4 Sc and 2 Pa, and corners with 4 Sc and 2 Pa. Through its 6 S, Sc shares edges with 4 Na, 3 Sc and 3 Pa, and corners with 4 Na. Through its 6 S, Pa shares edges with 4 Na and 6 Sc, and corners with 4 Na.", "The magnetic order is undecided, since the lowest states are too close to rank with confidence.", "The band gap is indirect, from Γ to the zone-boundary point k = (0.5, 0.5, −0.5). Both edges of the gap belong to the majority spin. The least direct gap within one spin lies at the zone-boundary point k = (0, 1, 0). r²SCAN puts the filled 5f levels of protactinium too high and the empty ones too low, so the real gap may be much wider than r²SCAN's. Here k is in the reciprocal axes of the conventional cell."]}, "run_times": {"relaxation_and_ground_state": ["The learned potential PET-MAD, first guess at the structure, which DFT may not use (11 atoms): 12 s on 4 vCPUs (AMD EPYC).", "r²SCAN single point, 6 runs (11 atoms): from 13 s (80 k-points, light settings) to 34 s (80 k-points, spin-polarised, light settings) on 4 vCPUs (Intel Xeon), summing to 2.7 min.", "r²SCAN single point, 9 runs (spin-polarised): from 6 s (22 atoms, 40 k-points, light settings) to 75 s (44 atoms, 24 k-points, light settings) on 16 vCPUs, summing to 4.0 min.", "r²SCAN relaxation (11 atoms, 100 k-points, spin-polarised, 5 steps): 20 s on 16 vCPUs (Intel Xeon).", "r²SCAN single point with band energies, 2 runs (11 atoms, 160 k-points, spin-polarised): 12 s (bands at 18 k-points) and 29 s (bands at 150 k-points) on 16 vCPUs (Intel Xeon).", "r²SCAN single point with band energies (11 atoms, 60 k-points, bands at 11 k-points, spin-polarised): 29 s on 4 vCPUs (Intel Xeon).", "r²SCAN+SOC single point with band energies, 2 runs (11 atoms, 60 k-points): 28 s (bands at 11 k-points) and 61 s (with a search for the band edges over many further k-points) on 16 vCPUs (Intel Xeon).", "Together these used 2.0 vCPU-hours."]}}